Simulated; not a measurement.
{"fragment": "CH3", "formula": "CH3", "covered_by": "O*, 12 in the cell, or 8.9 a nm²", "face": "Ru(10-15)", "about": "Part of a network of reactions for the thermal atomic layer deposition of Ru on itself. The slab was cut from the crystal at rev-vdW-DF2's lattice (a = 2.711, c = 4.276 Å), and is 7.2 Å thick, with its lowest 50% of atoms held. It has narrow (0001) terraces, between steps of both close-packed sorts. In rev-vdW-DF2's tests of this slab with Cl, CO and an adatom, a finer k-mesh than the energies' moved an energy of adsorption by up to 0.01 eV (0.6%), a wider cell (where the site was the same) by 0.01 eV (0.6%), and more held layers by 0.13 eV (7.0%), where the percentages are of those energies' mean size.", "method": "Plane-wave PAW DFT in our DFT code. rev-vdW-DF2 made the structures and vibrations, from starts that learned potentials proposed, and r²SCAN+rVV10, optB88-vdW and RPBE are single points on those structures. optB88-vdW is close kin to rev-vdW-DF2, so their agreement shows little. RPBE has no dispersion, so it binds large fragments too weakly, to the slab and to each other. A star marks what is adsorbed. Energies are electronic, with no zero-point energy unless they say so. PET-MAD ran with D3 dispersion. The slab is Ru80, with its lowest 40 atoms held, in a cell of 1.35 nm² by 22.5 Å, with a dipole correction. Its k-mesh is 2×2 shifted for structures and 3×3 for energies, which are extrapolated from a Gaussian smearing of 0.2 eV. Each energy had a search for lower electronic states. rev-vdW-DF2's also tested for a magnet, and the other methods have spin only where it found one. In a bond or a structure the slab's atoms are marked (s) and the layer's (l), and z is from the slab's highest atom under the layer alone. Atoms count as bonded within 1.22 times the sum of their covalent radii plus 0.1 Å, and hollows of different stacking aren't told apart. Wavenumbers are with the slab held still, so by the reduced mass the stretch of a bond to one of its atoms is too low, by up to about half where that atom is much the lighter. The layer is held still too, so the stretch of a heavy atom's bond to one of its light atoms can be several times too low. The layer's copies are spectators, and whatever the equation names is added to them. Every structure has that same count, which stay whole on the slab but are arranged anew, and its energy is taken against the layer alone, as its own search arranged it, which needn't be the lowest way. What is added can squeeze the spectators into the rest of a small cell, which can cost more than on a wide face at this coverage. Only a metal atom that is added, bare or in a complex, may bond to spectators, and not if one of its ligands is their like. Any other bond to one counts as another species, and so as another step. Whether such a layer would form, or last at a process's temperature, isn't tested here.", "the_layer_alone_in_rev-vdW-DF2": {"copies_by_their_bonds": {"O to 3 Ru": 8, "O to 2 Ru": 4}}, "known_errors": ["Against 9 binding energies of H, O and small molecules on Ru, Rh and Ir, derived from measurements, the mean absolute error was 0.33 eV (29% of the mean size) in rev-vdW-DF2, 0.49 (43%) in r²SCAN+rVV10, 0.33 (29%) in optB88-vdW and 0.29 (25%) in RPBE. In rev-vdW-DF2, all of them were too strong. RPBE's error is mostly that of NH₃ and two alkanes, which it binds too weakly or not at all. In rev-vdW-DF2, 7 differences between them of over 0.2 eV (0.61 on average) were 25% off, and 100% had the right sign. So rev-vdW-DF2 missed our pass mark (0.2 eV and 25%, with differences under 50% off and 85% right in sign). Trends between faces are barely tested. No measured case had a halogen, a precursor or a large ligand, or was on Mo or a compound.", "That check is of clean faces. Among spectators only two values were checked, water's binding among O on Ru and CO's barrier to burning among O on Rh (with 0.44 of a layer, against the measured 0.5), and the mean absolute error was 0.18 eV (20% of the mean size) in rev-vdW-DF2, 0.33 (37%) in r²SCAN+rVV10, 0.18 (21%) in optB88-vdW and 0.27 (30%) in RPBE. These are too few for a pass.", "A lower arrangement may exist. A fragment that is no step's reactant has seldom had such a start.", "Of 161 random states and tops on covered faces, a search twice as long from another seed found one lower by over 0.1 eV for 29 (18%), by 1.12 eV at most, and only a higher one for 25. It found one for 1 of the 2 that had none.", "In 14 random cases with no spin in the narrower cells, VASP's r²SCAN+rVV10 gave the saddles' heights over their two ends within 0.008 eV of this program's on average (1.0% of their mean size), and 0.04 eV at worst."], "search": "The learned potential PET-MAD relaxed 64 starts, and then 32 changes to the lowest. Some were set aside, as it bonded to a spectator (10 starts). Another learned potential relaxed the lowest again. DFT relaxed 5 of the proposed structures.", "reaction": "CH3(g) → CH3*", "its_energy_eV": {"covered": {"rev-vdW-DF2": -2.03, "r²SCAN+rVV10": -2.0, "optB88-vdW": -1.97, "RPBE": -1.36, "range": "0.67 eV, 36% of their mean size (0.06 eV without RPBE)", "signs": "agree"}, "clean": {"rev-vdW-DF2": -2.63, "r²SCAN+rVV10": -2.6, "optB88-vdW": -2.55, "RPBE": -2.11}}, "rise_from_the_clean_face_eV": {"rev-vdW-DF2": 0.6, "r²SCAN+rVV10": 0.6, "optB88-vdW": 0.58, "RPBE": 0.76, "range": "0.18 eV, 28% of their mean size (0.02 eV without RPBE)", "signs": "agree"}, "in_rev-vdW-DF2": {"bonded": "C to 2 Ru", "bonded_on_the_clean_face": "C to 2 Ru; H to 1 Ru", "bonds_to_the_slab_Å": {"C1–Ru(s)": [2.14, 2.35]}, "own_bonds_Å": {"C1–H2": 1.1, "C1–H3": 1.1, "C1–H4": 1.13}, "bader_charge_e": -0.15, "bader_charges_e": {"C1": -0.3, "H2": 0.07, "H3": 0.07, "H4": 0.02}, "work_function_eV": {"the_layer_alone": 6.38, "with_it": 6.1}, "wavenumbers_cm-1": "123 191 294 422 551 699 1195 1289 1368 2641 2933 3048", "to_the_nearest_spectators_Å": ["H4–O(l) 2.68", "C1–O(l) 3.02", "C1–O(l) 3.03"], "structure_Å": "C1 0.00 0.00 1.64; H2 0.80 0.23 2.35; H3 -0.96 0.47 1.90; H4 -0.24 -1.10 1.74; Ru(s) 0.30 1.10 -0.17; Ru(s) 0.50 -1.42 -0.17; O(l) 1.69 -2.69 0.76; O(l) -2.40 -0.46 -0.13; O(l) 1.26 2.60 0.73"}, "run_times": ["a search for a fragment's layers with the learned potential PET-MAD (112 atoms): 3,385 s on 16 vCPUs (AMD EPYC).", "anneals by molecular dynamics, and relaxations with a learned potential, and not DFT (92 atoms): 122 s on one shared H100.", "relaxations with a learned potential, and not DFT, 2 runs (92 to 96 atoms): 2 s each on one shared H100.", "rev-vdW-DF2 relaxation of a slab in our DFT code, 10 runs (92 to 96 atoms): 61 to 312 s each on 16 vCPUs (AMD EPYC, Intel Xeon).", "rev-vdW-DF2 single point on a slab in our DFT code, with a search for lower electronic states, 4 runs (92 to 96 atoms): 49 to 817 s each on 16 vCPUs (AMD EPYC, Intel Xeon).", "a search for a fragment's poses with the learned potential PET-MAD (84 atoms): 162 s on 16 vCPUs (Intel Xeon).", "a search for a fragment's poses among spectators with the learned potential PET-MAD (96 atoms): 196 s on 16 vCPUs (AMD EPYC).", "r²SCAN+rVV10 single point on a slab in our DFT code, with a search for lower electronic states, 2 runs (92 to 96 atoms): 301 to 509 s each on 16 vCPUs (AMD EPYC, Intel Xeon).", "optB88-vdW single point on a slab in our DFT code, with a search for lower electronic states, 2 runs (92 to 96 atoms): 114 to 161 s each on 16 vCPUs (AMD EPYC, Intel Xeon).", "RPBE single point on a slab in our DFT code, with a search for lower electronic states, 2 runs (92 to 96 atoms): 83 to 198 s each on 16 vCPUs (AMD EPYC, Intel Xeon).", "rev-vdW-DF2 force constants of an adsorbate by finite differences in our DFT code (96 atoms): 807 s on 16 vCPUs (AMD EPYC)."]}